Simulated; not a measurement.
{"formula": "C4H3N2O3PZn", "space_group": "P2_1/c", "property": "effective masses", "method": {"name": "r²SCAN+rVV10 without spin–orbit coupling or phonons, as the bare bands' conductivity masses, averaged over each edge's carriers at 300 K", "program": "The DFT code and BoltzTraP2 26.3.1"}, "notes": ["A carrier's mass is the harmonic mean over directions.", "The distance to the next band is the least at one k-point, among the states within 0.1 eV of the edge.", "A density-of-states mass gives the effective density of states at 300 K, and can lie under the conductivity mass where a band isn't parabolic.", "Values are capped at 50 mₑ. A heavier mass is only rough, and the interpolation's noise can make it far too light.", "Coordinates of k are in the reciprocal axes of the conventional cell.", "The remaining notes are on the crystal's structure and ground state.", "The gap in r²SCAN+rVV10 is typically 20 to 30% too narrow, by our tests."], "caution": "Some of these results are doubtful; see the notes after them.", "values": {"electron_mass_mₑ": 21, "electron_masses_by_direction_mₑ": {"along a": 10, "along b": 34, "normal to the ab plane": "over 50"}, "electron_density_of_states_mass_mₑ": 19, "effective_density_of_conduction_states_at_300_K_per_cm3": 2e+21, "conduction_bottom_at": "near k = (0.03, 0, −0.43)", "distance_to_the_next_conduction_band_eV": 0.0, "hole_mass_mₑ": 3.2, "hole_masses_by_direction_mₑ": {"at 9° from the normal to the bc plane": 1.5, "at 9° from c": 5.0, "along b": 26}, "hole_density_of_states_mass_mₑ": 7.2, "effective_density_of_valence_states_at_300_K_per_cm3": 4.8e+20, "valence_top_at": "Γ", "distance_to_the_next_valence_band_eV": 0.0}, "structure": {"cell": {"a": 7.475, "b": 7.71, "c": 11.61, "beta": 118.67}, "sites": [["Zn", "4e", 0.0365, 0.2264, 0.399], ["C", "4e", 0.3134, 0.7251, 0.375], ["C", "4e", 0.3756, 0.0985, 0.1541], ["C", "4e", 0.4258, 0.5948, 0.2436], ["C", "4e", 0.4872, 0.2238, 0.0219], ["P", "4e", 0.0991, 0.6831, 0.8881], ["O", "4e", 0.0755, 0.1865, 0.7519], ["O", "4e", 0.0707, 0.6999, 0.4836], ["O", "4e", 0.1683, 0.5017, 0.9436], ["N", "4e", 0.2731, 0.664, 0.2572], ["N", "4e", 0.3325, 0.1667, 0.0379], ["H", "4e", 0.2476, 0.0529, 0.165], ["H", "4e", 0.3859, 0.5404, 0.148], ["H", "4e", 0.4486, 0.2253, 0.4258]], "relaxed_in": "r²SCAN+rVV10", "starting_structure": "a measured one from the Crystallography Open Database"}, "ground_state": {"method": "r²SCAN+rVV10", "program": "dft", "energy_above_hull_meV_per_atom": 222, "magnetic_order": "none"}, "notes_on_the_results": {"notes": ["Electrons, whose edge lies at a point near k = (0.03, 0, −0.43): 10.5 mₑ along a, 34.1 along b and 58 normal to the ab plane, with a harmonic mean of 21.2. Their density-of-states mass, with all bands and valleys, is 18.7 mₑ. At the edge's own wavevector, the next band lies 0.01 eV higher. Among the states within 0.1 eV of the edge, that vertical distance falls to zero.", "Two bands meet at the valence top, to within 5 meV.", "HSE06 puts the conduction bottom near k = (0.09, 0.11, −0.22), so the electrons' masses may differ from these.", "HSE06 puts the valence top near k = (0.09, 0.11, −0.22), so the holes' masses may differ from these.", "The remaining notes are on the crystal's structure and ground state.", "Its volume ends 5% smaller than in the measured structure from which it began."], "on_the_method": {"known_error": "We have no test on bands as narrow as its electrons' and holes', whose masses depend strongly on the functional, and whose real carriers often hop as small polarons."}}, "run_times": {"this_property": ["r²SCAN+rVV10 single point with band energies, 7 runs (56 atoms, 18 k-points): from 9 s (bands at 2 k-points) to 61 s (bands at 320 k-points) on 16 vCPUs (AMD EPYC), summing to 4.3 min.", "BoltzTraP2, band interpolation and Boltzmann transport (56 atoms, 10 bands, 566 irreducible k-points): 12 s on 4 vCPUs (AMD EPYC).", "Together these used 70 vCPU-minutes."]}}